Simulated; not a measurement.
{"formula": "Ba2CuTeO6", "space_group": "P-1", "property": "the phonon spectrum, its stability, and the vibrational entropy and zero-point energy", "method": {"name": "harmonic phonons, starting from the crystal as relaxed in r²SCAN", "program": "dft", "settings": {"functional": "PBEsol"}, "run_in": "PBEsol", "as_run": ["The crystal was first relaxed again in that method, from 14.23 to 14.06 Å³ per atom. Its largest moment there is 0.53 μB, where r²SCAN gave 0.64.", "The LO–TO splitting is from Born charges and ε∞ found by perturbation theory with PBEsol."], "by_quantity": ["standard entropy: PBEsol, harmonic, at 298 K, on the crystal relaxed again in that", "heat capacity: PBEsol, harmonic, at constant volume, at 298 K, on the crystal relaxed again in that", "highest phonon at Γ without LO–TO splitting: PBEsol, harmonic, on the crystal relaxed again in that"], "in_general": "Force constants come from frozen waves, after relaxing the crystal again if the functional is another, and the LO–TO splitting from Born charges. Anharmonicity is left out, so a structure that heat keeps stable can have imaginary modes. Soft modes depend strongly on the cell, and therefore on the functional. Nine in ten simple crystals' entropies lie within 6% of measured ones (76 tests; CRC Handbook; Robie and Hemingway, 1995). The DFT code gives the forces and Born charges. Our own scripts find the force constants and frequencies at the calculated wavevectors. phonopy interpolates between them, and the scripts sum over its modes."}, "notes": ["Dispersion: every mode's frequency in cm⁻¹ along three lines from Γ, in the reciprocal axes of the conventional cell, up to the wave that doubles the primitive cell. A point with * is interpolated. At ζ = 0 the modes have the field of a long wave along that line."], "values": {"has_no_imaginary_phonon_by_PBEsol": true, "lowest_optical_phonon_at_Γ_(negative_if_imaginary)_by_PBEsol_in_cm⁻¹": 55, "highest_phonon_at_Γ_without_the_LO_shift_by_PBEsol_in_cm⁻¹": 654, "lowest_phonon_among_the_waves_that_double_the_cell_(negative_if_imaginary)_by_PBEsol_in_cm⁻¹": 31, "most_imaginary_phonon_(negative_or_0_if_there_is_none)_by_PBEsol_in_cm⁻¹": 0, "top_of_the_phonon_spectrum_by_PBEsol_in_cm⁻¹": 655, "mean_phonon_frequency_by_PBEsol_in_cm⁻¹": 288, "ratio_of_the_lowest_phonon_gap's_upper_edge_to_its_lower_(1_if_there_is_no_gap)_by_PBEsol": 1.02, "zero-point_energy_by_PBEsol_in_meV_per_atom": 53.5, "vibrational_entropy_at_298_K_by_PBEsol_in_J/(K·mol_of_atoms)": 25.4, "harmonic_heat_capacity_at_298_K_by_PBEsol_in_J/(K·mol_of_atoms)": 20.6}, "structure": {"cell": {"a": 5.722, "b": 5.878, "c": 10.138, "alpha": 74.19, "beta": 88.72, "gamma": 61.06}, "sites": [["Ba", "2i", 0.1278, 0.7388, 0.3772], ["Ba", "2i", 0.2929, 0.4345, 0.8517], ["Cu", "2i", 0.3962, 0.1837, 0.2152], ["Te", "1a", 0, 0, 0], ["Te", "1f", 0.5, 0, 0.5], ["O", "2i", 0.1547, 0.6386, 0.1251], ["O", "2i", 0.1622, 0.0957, 0.1268], ["O", "2i", 0.1665, 0.1998, 0.3757], ["O", "2i", 0.328, 0.8826, 0.9105], ["O", "2i", 0.3709, 0.2756, 0.5931], ["O", "2i", 0.3798, 0.7963, 0.6418]], "relaxed_in": "r²SCAN", "starting_structure": "a calculated one from the Open Quantum Materials Database"}, "notes_on_the_results": {"notes": ["Harmonic phonons with PBEsol, by frozen waves at 8 distinct wavevectors, interpolated by phonopy from a superlattice that is at least 11 Å across. The crystal was first relaxed again in that method, from 14.23 to 14.06 Å³ per atom. Its largest moment there is 0.53 μB, where r²SCAN gave 0.64. The LO–TO splitting is from Born charges and ε∞ found by perturbation theory with PBEsol.", "Structure in PBEsol: {\"group\": \"P-1\", \"cell\": {\"a\": 5.689, \"b\": 5.845, \"c\": 10.109, \"alpha\": 74.23, \"beta\": 88.14, \"gamma\": 61.06}, \"sites\": [[\"Ba\", \"2i\", 0.1287, 0.7372, 0.3772], [\"Ba\", \"2i\", 0.296, 0.4354, 0.8506], [\"Cu\", \"2i\", 0.3922, 0.1858, 0.2147], [\"Te\", \"1a\", 0, 0, 0], [\"Te\", \"1f\", 0.5, 0, 0.5], [\"O\", \"2i\", 0.1424, 0.6396, 0.1293], [\"O\", \"2i\", 0.1556, 0.0967, 0.1314], [\"O\", \"2i\", 0.1634, 0.1984, 0.3771], [\"O\", \"2i\", 0.3442, 0.8644, 0.918], [\"O\", \"2i\", 0.3693, 0.2817, 0.5922], [\"O\", \"2i\", 0.3789, 0.796, 0.6455]]} Neighbours: Ba1 has 11 O at 2.68 to 3.28 Å [1 more O at 3.50 Å]. Ba2 has 12 O at 2.71 to 3.31 Å [distorted BaO₁₂ cuboctahedron]. Cu has 6 O (5 at 1.94 to 2.23 and 1 at 2.61 Å) [CuO₆ octahedron, uneven bonds, angles 70 to 102°]. Te1 and Te2 have 6 O at 1.93 to 1.97 Å [TeO₆ octahedron, angles 84 to 96°]. O1, O3 and O6 have 1 Te at 1.93 to 1.96 Å, 1 Cu at 2.01 to 2.23 Å (Te–O–Cu 87 to 159°) and 4 Ba at 2.71 to 3.28 Å. O2 has 1 Cu at 1.94 Å, 1 Te at 1.96 Å (Cu–O–Te 161°) and 4 Ba at 2.75 to 3.31 Å. O4 has 1 Cu at 1.95 Å, 1 Te at 1.97 Å (Cu–O–Te 162°) and 3 Ba (1 at 2.71, 1 at 2.90 and 1 at 3.09 Å). O5 has 1 Te at 1.93 Å, 1 Cu at 2.61 Å and 4 Ba at 2.68 to 2.94 Å. The shortest Cu–Te distance is 2.76 Å, Ba–Cu 3.38 Å, Ba–Te 3.48 Å and Ba–Ba 3.82 Å.", "Stability: no mode is imaginary at the wavevectors that were calculated, and the interpolation finds none between them, though it can miss a weak instability to a uniform strain.", "At Γ the optical modes are at 55, 56, 64, 72, 78, 90, 94, 102, 104, 107, 110, 117, 125, 126, 132, 139, 140, 143, 147, 153, 180, 182, 195, 201, 207, 231, 241, 247, 257, 264, 274, 303, 313, 325, 330, 331, 335, 351, 364, 368, 374, 375, 382, 417, 453, 544, 551, 554, 566, 569, 578, 584, 591, 615, 643, 645 and 654 cm⁻¹. That is without the field of a longitudinal wave, which raises no mode above the highest. No mode elsewhere is higher.", "On the zone's boundary, where a wave doubles the cell, the lowest mode at each point is 31 cm⁻¹ at q = (0, 0, 1/2), 50 cm⁻¹ at q = (1/2, 1/2, 1/2), 54 cm⁻¹ at q = (0, 1/2, 0), 54 cm⁻¹ at q = (0, 1/2, 1/2), 54 cm⁻¹ at q = (1/2, 0, 0), 58 cm⁻¹ at q = (1/2, 0, 1/2) and 59 cm⁻¹ at q = (1/2, 1/2, 0). The softest has 45% of its kinetic energy on Ba, 22% on Te, 20% on O and 13% on Cu. O moves furthest. Here q is in the reciprocal axes of the conventional cell.", "Branches, with each element's share of their kinetic energy: 35 from 0 to 305 cm⁻¹ (39% O, 34% Ba, 16% Cu, 11% Te); 13 from 313 to 454 cm⁻¹ (86% O, 10% Te); 12 from 544 to 655 cm⁻¹ (94% O). The widest gap between them spans 90 cm⁻¹. The lowest gap runs from 305 to 313 cm⁻¹, and the frequency of its upper edge is 1.02 times that of its lower edge.", "The mean frequency is 288 cm⁻¹. By element it is 97 for Ba, 194 for Cu, 240 for Te and 375 for O. At 298 K the root-mean-square displacement along one axis, averaged over all directions, is 0.094 Å for Ba, 0.082 Å for Cu, 0.065 Å for Te and 0.106 Å for O.", "The zero-point energy is 53.5 meV per atom, and the vibrational free energy, with it, is 15 meV per atom at 298 K, −92 at 600 K and −289 at 1000 K. At 298 K the entropy is 25.4 and the heat capacity at constant volume 20.6 J/(K·mol of atoms), which is 83% of 3R. These leave out anharmonicity, thermal expansion and the spins' part.", "Along (ζ, 0, 0), ζ = 0: 0 (×3), 56, 56, 64, 72, 78, 90, 94, 102, 104, 108, 110, 117, 125, 130, 137, 139, 140, 147, 153, 158, 180, 182, 201, 201, 209, 233, 241, 247, 257, 264, 274, 303, 318, 330, 331, 335, 351, 351, 368, 370, 375, 382, 397, 418, 453, 544, 551, 554, 569, 573, 583, 588, 610, 628, 643, 645, 654; ζ = 1/4*: 35, 43, 59, 66, 71, 77, 81, 85, 90, 93, 100, 105, 106, 111, 114, 126, 134, 135, 140, 148, 154, 158, 164, 177, 185, 203, 209, 219, 239, 240, 254, 257, 270, 281, 305, 315, 326, 331, 335, 350, 360, 370, 377, 384, 385, 402, 411, 442, 549, 554, 560, 573, 577, 584, 594, 611, 628, 641, 644, 644; ζ = 1/2: 54, 61, 62, 70, 71, 76, 81, 90, 91, 93, 98, 115, 115, 116, 123, 134, 140 (×2), 146, 147, 160 (×2), 163, 179, 191, 196, 216, 225, 237, 251, 258, 261, 275, 295, 301, 321, 321, 324, 339, 349, 362, 376, 381, 387, 391, 403, 423, 424, 550, 556, 566, 579, 584, 589, 598, 616, 627, 634, 637, 640.", "Along (0, ζ, 0), ζ = 0: 0 (×3), 55, 56, 64, 72, 78, 90, 94, 103, 104, 110, 117, 118, 125, 128, 132, 139, 140, 147, 153, 179, 180, 183, 196, 201, 209, 231, 241, 248, 257, 264, 275, 303, 319, 326, 331, 335, 339, 351, 368, 374, 375, 382, 400, 418, 453, 544, 551, 554, 567, 569, 579, 587, 615, 625, 643, 645, 655; ζ = 1/4*: 36, 39, 60, 64, 65, 72, 80, 83, 87, 91, 101, 105, 108, 109, 121, 128, 132, 136, 141, 146, 155, 158, 175, 183, 187, 200, 202, 217, 241, 243, 248, 260, 267, 277, 302, 322, 329, 334, 337, 347, 351, 367, 370, 375, 386, 411, 415, 443, 545, 558, 564, 568, 572, 582, 598, 611, 623, 643, 648, 650; ζ = 1/2: 54, 61, 65, 70, 75, 76, 79, 80, 87, 92, 99, 105, 112, 114, 119, 124, 137, 144 (×2), 157, 158, 159, 172, 184, 192, 201, 206, 224, 244 (×2), 255, 261, 268, 279, 302, 328, 332, 336, 336, 347, 361, 362, 369, 373, 387, 415, 424, 428, 545, 564, 567, 573, 577, 598, 601, 610, 616, 642, 648, 649.", "Along (0, 0, ζ), ζ = 0: 0 (×3), 55, 56, 64, 72, 79, 93, 94, 102, 104, 110, 114, 117, 125, 127, 132, 139, 141, 146, 147, 153, 180, 185, 196, 201, 208, 232, 241, 254, 257, 265, 279, 303, 314, 325, 331, 332, 351, 364, 368, 374, 375, 382, 395, 438, 453, 544, 551, 554, 567, 569, 579, 584, 591, 643, 645, 651, 655; ζ = 1/4*: 16, 20, 40, 48, 54, 64, 72, 81, 91, 98, 102, 105, 110, 111, 117, 123, 127, 136, 137, 141, 146, 149, 154, 170, 187, 196, 201, 205, 234, 241, 251, 260, 269, 280, 300, 315, 325, 329, 332, 352, 364, 368, 373, 376, 383, 395, 438, 453, 545, 551, 554, 562, 573, 579, 585, 592, 643, 645, 651, 655; ζ = 1/2: 31, 33, 38, 41, 59, 71, 74, 84, 89, 95, 103, 105, 110, 111, 113, 121, 127, 135, 140, 140, 147, 150, 151, 170, 180, 199, 200, 203, 236, 240, 249, 267, 268, 282, 298, 316, 326, 327, 331, 352, 364, 368, 372, 377, 383, 394, 438, 454, 548, 549, 554, 559, 576, 578, 585, 592, 643, 645, 651, 655."]}, "run_times": {"this_calculation": ["PBEsol single point, 291 runs (spin-polarised): from 10 s (40 atoms, 16 k-points) to 9.0 min (80 atoms, 48 k-points) on 16 vCPUs, summing to 8.1 h.", "PBEsol relaxation (40 atoms, 40 k-points, spin-polarised, 8 steps): 40 s on 16 vCPUs (AMD EPYC).", "PBEsol single point with band energies, 3 runs (40 atoms, 84 k-points, spin-polarised): from 30 s (bands at 15 k-points) to 88 s (bands at 156 k-points) on 16 vCPUs (AMD EPYC), summing to 3.0 min.", "PBEsol DFPT permittivity and Born charges with their ground state (40 atoms, 84 k-points, 128-point k-mesh for the field's response in a reduced basis, spin-polarised): 21 min on 32 vCPUs (AMD EPYC).", "phonopy, phonon spectrum and thermal properties from given force constants (20 atoms): 9 s on 4 vCPUs (AMD EPYC).", "phonopy, phonon dispersion from given force constants (20 atoms): 2 s on 4 vCPUs (AMD EPYC).", "Together these used 141 vCPU-hours."]}}